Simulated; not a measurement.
{"material": "amorphous SiO₂/largely crystalline HfO₂ with an oxide layer of 75% Ti and 25% Ho", "family": "dipole layers between amorphous silica and largely crystalline hafnia", "design": {"dopant": "Ho", "codopant": "Ti", "share": 75}, "added_cations_1e14_per_cm2": {"Ho": 1.81, "Ti": 5.44}, "method": "Learned potentials made this structure. NEP89 quenched the two films, and PET-MAD relaxed them, and then, with every mass set to 25 u, melted the middle of the stack at 5000 K, held it at 3200 K for 4.5 ps, cooled it to 1400 K in 9 ps and then to 100 K, and relaxed it. r²SCAN in our DFT code at 500 eV (PAW, Γ point, dipole correction) then relaxed it for up to 12 steps, towards 0.12 eV/Å. Atoms tagged 0 stayed where the potentials put them, and those tagged 2 moved as one body. The undoped stacks' and crystalline oxides' values were calculated beforehand in our DFT code, with the same PAW files. A threshold shift is the vacuum step of a blank, which is the same stack with a layer of HfO₂, less this stack's. The learned potential is poor for open 4f shells, so it melted Y in place of Ho, and only the DFT relaxation tells the two apart. There Ho is trivalent, with its 4f electrons held in the core, so their levels are left out of the gap.", "check_against_measurements": "This method missed its check: for six elements, differences between mean shifts were 0.32 V off, where 0.25 was allowed and predicting no change gives 0.44. That supports a large change's direction, and not its size. The other quantities are unchecked. No measured shift was compared for Ho. Measured with Ti alone, in other stacks: about +0.25 V for 1 nm of its oxide (Maeng et al., Applied Physics Letters 96, 082905, 2010).", "limits": "There is no silicon channel, gate metal or fixed charge, and the layer was put at the interface by hand. The potentials have no explicit long-range electrostatics. PET-MAD's energies favour large dipoles more than r²SCAN's do, so it probably exaggerates differences between layers. The slab's free faces can set its gap. The melt's height is fixed by an assumed volume for each oxide, which the added thickness mostly repeats.", "note": "This is one small glass. Its step scatters from glass to glass by 0.6 to 1.2 V, depending on the layer, so only the mean of many is a prediction. A state's shares are as our DFT code divides it among the atoms, and another division would give other shares.", "caution": "Some of these results are doubtful; see the notes after them.", "zero_of_the_shifts": "The blank only adds HfO₂ to HfO₂, which should shift nothing, yet its vacuum step lies 0.26 ± 0.05 V from that of the stack with no layer, for an unknown cause. So the zero of these shifts is unsure by about that much, and those from the blank were mostly more negative than the measured ones. This layer's mean shift is negative from the blank and positive from the stack with no layer, so the calculation doesn't show which way it moves a threshold.", "threshold_shift_of_all_cells_V": {"mean": -0.212, "standard_error": 0.063, "cells": 127, "mean_from_the_stack_with_no_layer": 0.057}, "r2SCAN": {"vacuum_step_hafnia_less_silica_eV": -1.649, "slab_gap_eV": 3.291, "highest_filled_state_shares": {"O": 0.95, "Si": 0.0, "Hf": 0.04, "Ti": 0.01, "Ho": 0.0}, "lowest_empty_state_shares": {"O": 0.18, "Si": 0.0, "Hf": 0.03, "Ti": 0.79, "Ho": 0.0}, "threshold_shift_V": -0.212, "largest_force_left_eV_per_angstrom": 0.082, "dopants": {"Ho": {"effective_coordination_number": 5.26, "oxygen_bond_angstrom": 2.239, "share_of_its_oxygens_on_Si": 0.2, "share_of_its_oxygens_on_Hf": 0.8}, "Ti": {"effective_coordination_number": 4.12, "oxygen_bond_angstrom": 1.846, "share_of_its_oxygens_on_Si": 0.38, "share_of_its_oxygens_on_Hf": 0.43}}, "Si_O_Si_bridges": 43, "oxygens_on_one_Si": 10, "O_O_bonds": 0}, "structure_from_the_learned_potentials": {"cell_angstrom": [10.5, 10.5, 29.0], "elements": "O O O O Si O Si O O O O O Si O O Si Si Si O Si Si O O O Si O Si O O Si O O O Si O O O O O Si Si O O Si O O O O O Si Si O O O O O O Si Si O Si O O O Si Si O O Si O O Si O Hf Hf O O O O O O O O O O O O Hf O O Hf Hf O O O Hf Hf O O Hf O Hf Hf O Hf Hf Hf Hf O O Hf O Hf O O O O O O O O O O Hf O O O O Hf Hf Hf Hf O O O O Hf O Hf O O Hf O O O Ti O O Ti O O Ti O Ho Ti O O O O O O O Ti O Ho O Ti", "tags": "01001111001000010100011011110001001000001110110010001011111100011010110121211222221112211222122211121112112111222212111121112122211212222221211111111111111111111111111", "positions_angstrom": [[7.958, 3.794, 7.634], [6.05, 8.386, 10.025], [5.118, 6.359, 5.334], [9.864, 5.05, 6.084], [2.881, 9.761, 9.51], [0.824, 2.974, 9.77], [4.419, 4.564, 10.027], [8.438, 0.214, 15.456], [9.252, 0.925, 7.786], [0.346, 1.408, 5.653], [5.854, 3.983, 13.388], [6.62, 9.999, 7.648], [1.799, 3.466, 8.597], [5.679, 4.941, 7.423], [5.818, 0.955, 5.475], [1.284, 8.501, 11.593], [1.825, 1.175, 6.33], [8.944, 6.373, 14.795], [1.164, 7.209, 6.541], [4.845, 2.131, 6.026], [5.746, 4.946, 5.791], [5.889, 3.903, 9.643], [9.109, 0.794, 12.377], [1.703, 10.051, 6.336], [1.017, 1.463, 10.319], [5.382, 1.15, 15.237], [8.106, 6.054, 11.922], [6.549, 6.196, 11.579], [5.318, 7.782, 7.664], [0.31, 5.913, 7.115], [3.46, 8.271, 5.989], [1.049, 1.714, 11.903], [8.858, 8.914, 8.815], [5.643, 9.071, 8.597], [2.694, 8.961, 10.904], [2.117, 8.838, 8.415], [7.311, 4.863, 5.326], [4.976, 3.59, 5.274], [1.847, 2.175, 7.618], [2.095, 8.552, 6.816], [9.572, 7.535, 9.46], [10.367, 0.395, 9.939], [7.12, 2.403, 11.548], [9.296, 1.217, 6.156], [0.666, 9.752, 12.434], [3.285, 3.931, 9.051], [4.357, 10.012, 8.915], [9.771, 6.56, 8.141], [8.787, 6.614, 10.553], [6.4, 3.652, 8.107], [5.002, 7.804, 6.064], [8.697, 2.614, 5.58], [0.348, 8.016, 10.349], [8.28, 0.032, 5.607], [6.668, 0.086, 12.597], [7.788, 0.407, 10.077], [4.487, 6.206, 10.096], [9.03, 0.014, 9.105], [7.675, 0.892, 11.618], [3.889, 4.14, 11.503], [6.719, 10.214, 6.011], [3.318, 1.574, 5.752], [5.481, 2.404, 7.536], [0.373, 1.378, 14.304], [0.15, 0.73, 12.818], [8.514, 4.124, 6.138], [2.371, 0.771, 9.786], [6.064, 8.851, 5.386], [7.251, 3.358, 12.852], [8.503, 6.861, 13.274], [1.253, 4.799, 7.848], [5.436, 7.205, 10.993], [6.253, 2.369, 21.902], [8.292, 9.601, 19.666], [7.718, 2.367, 23.295], [4.986, 0.629, 20.151], [10.173, 4.108, 19.905], [1.0, 5.87, 21.905], [1.0, 9.374, 21.902], [1.003, 2.372, 21.912], [8.976, 9.382, 21.704], [3.764, 7.623, 23.661], [4.897, 9.451, 17.4], [1.969, 2.668, 19.005], [1.515, 7.397, 12.733], [6.57, 4.115, 23.724], [3.727, 9.384, 21.706], [1.027, 0.771, 18.382], [2.707, 4.298, 16.716], [3.762, 4.121, 23.672], [5.14, 7.618, 22.195], [7.723, 5.866, 23.294], [8.403, 9.162, 17.687], [1.325, 7.622, 23.714], [8.978, 2.37, 21.713], [5.134, 0.62, 22.194], [6.71, 7.949, 17.209], [4.913, 7.498, 20.195], [2.981, 2.967, 14.042], [10.384, 0.622, 22.197], [10.226, 2.261, 17.828], [3.652, 6.053, 19.658], [4.412, 9.312, 19.417], [6.576, 7.617, 23.72], [0.958, 7.504, 18.318], [4.224, 0.761, 16.752], [7.723, 9.371, 23.291], [3.813, 2.218, 19.599], [0.309, 9.051, 14.96], [6.536, 8.853, 19.158], [2.472, 5.87, 23.291], [6.25, 9.369, 21.906], [2.471, 2.371, 23.299], [9.01, 4.121, 23.668], [4.822, 2.308, 17.85], [1.318, 0.619, 23.723], [0.463, 3.638, 15.837], [3.752, 5.743, 14.224], [2.999, 0.326, 18.726], [7.381, 6.347, 18.223], [9.01, 0.619, 23.669], [9.939, 7.631, 19.881], [4.642, 4.127, 19.961], [8.927, 5.762, 19.507], [6.567, 0.62, 23.72], [0.068, 6.394, 14.805], [3.76, 0.622, 23.668], [1.322, 4.123, 23.726], [10.388, 7.622, 22.192], [8.765, 2.514, 19.401], [3.533, 6.031, 16.226], [10.386, 4.119, 22.2], [7.677, 0.885, 19.679], [8.977, 5.872, 21.708], [9.014, 7.623, 23.661], [3.73, 5.867, 21.708], [2.471, 9.374, 23.289], [3.727, 2.374, 21.714], [5.135, 4.116, 22.199], [7.758, 2.922, 17.622], [6.251, 5.865, 21.909], [0.996, 4.133, 17.869], [10.168, 5.811, 17.885], [1.858, 5.648, 18.987], [8.442, 7.685, 15.755], [4.89, 7.894, 14.218], [1.895, 7.125, 16.524], [2.689, 8.034, 19.182], [4.088, 4.21, 13.273], [8.344, 4.989, 15.317], [10.302, 0.584, 19.962], [6.791, 0.342, 14.414], [7.613, 4.189, 19.834], [6.195, 4.286, 18.208], [1.652, 2.472, 15.132], [4.846, 7.818, 12.376], [5.473, 6.937, 15.81], [3.272, 8.34, 14.748], [0.412, 9.46, 17.592], [8.317, 4.492, 12.345], [2.259, 1.256, 16.398], [6.158, 9.164, 14.797], [1.358, 7.67, 14.563], [4.628, 5.922, 17.932], [8.868, 2.902, 15.782], [7.674, 2.35, 14.059], [9.412, 9.336, 16.105]]}, "structure_after_r2SCAN": {"cell_angstrom": [10.5, 10.5, 29.0], "elements": "O O O O Si O Si O O O O O Si O O Si Si Si O Si Si O O O Si O Si O O Si O O O Si O O O O O Si Si O O Si O O O O O Si Si O O O O O O Si Si O Si O O O Si Si O O Si O O Si O Hf Hf O O O O O O O O O O O O Hf O O Hf Hf O O O Hf Hf O O Hf O Hf Hf O Hf Hf Hf Hf O O Hf O Hf O O O O O O O O O O Hf O O O O Hf Hf Hf Hf O O O O Hf O Hf O O Hf O O O Ti O O Ti O O Ti O Ho Ti O O O O O O O Ti O Ho O Ti", "tags": "01001111001000010100011011110001001000001110110010001011111100011010110121211222221112211222122211121112112111222212111121112122211212222221211111111111111111111111111", "positions_angstrom": [[7.958, 3.794, 7.634], [6.032, 8.352, 10.02], [5.118, 6.359, 5.334], [9.864, 5.05, 6.084], [2.886, 9.748, 9.516], [0.846, 2.969, 9.786], [4.428, 4.513, 10.026], [8.529, -0.025, 15.398], [9.252, 0.925, 7.786], [0.346, 1.408, 5.653], [5.882, 3.859, 13.453], [6.62, 9.999, 7.648], [1.799, 3.466, 8.597], [5.679, 4.941, 7.423], [5.818, 0.955, 5.475], [1.333, 8.419, 11.556], [1.825, 1.175, 6.33], [9.029, 6.093, 14.716], [1.164, 7.209, 6.541], [4.845, 2.131, 6.026], [5.746, 4.946, 5.791], [5.906, 3.881, 9.645], [9.063, 0.587, 12.349], [1.703, 10.051, 6.336], [0.996, 1.45, 10.328], [5.428, 0.87, 15.185], [8.112, 5.919, 11.867], [6.567, 6.11, 11.502], [5.318, 7.782, 7.664], [0.31, 5.913, 7.115], [3.46, 8.271, 5.989], [0.948, 1.67, 11.918], [8.858, 8.914, 8.815], [5.643, 9.071, 8.597], [2.741, 8.9, 10.883], [2.117, 8.838, 8.415], [7.311, 4.863, 5.326], [4.976, 3.59, 5.274], [1.847, 2.175, 7.618], [2.095, 8.552, 6.816], [9.568, 7.522, 9.458], [10.348, 0.39, 9.929], [7.041, 2.254, 11.587], [9.296, 1.217, 6.156], [0.714, 9.657, 12.404], [3.291, 3.911, 9.04], [4.357, 10.012, 8.915], [9.771, 6.56, 8.141], [8.822, 6.562, 10.55], [6.4, 3.652, 8.107], [5.002, 7.804, 6.064], [8.697, 2.614, 5.58], [0.365, 7.986, 10.321], [8.28, 0.032, 5.607], [6.647, -0.108, 12.583], [7.751, 0.36, 10.05], [4.462, 6.152, 10.099], [9.016, 0.009, 9.096], [7.621, 0.753, 11.613], [3.93, 4.021, 11.492], [6.719, 10.214, 6.011], [3.318, 1.574, 5.752], [5.481, 2.404, 7.536], [0.316, 1.164, 14.295], [0.106, 0.591, 12.778], [8.514, 4.124, 6.138], [2.358, 0.744, 9.83], [6.064, 8.851, 5.386], [7.261, 3.218, 12.875], [8.511, 6.664, 13.252], [1.253, 4.799, 7.848], [5.446, 7.138, 10.967], [6.296, 2.039, 21.829], [8.362, 9.266, 19.583], [7.76, 2.037, 23.222], [5.04, 0.299, 20.078], [10.223, 3.774, 19.833], [1.042, 5.54, 21.832], [1.043, 9.044, 21.829], [1.045, 2.043, 21.838], [9.018, 9.053, 21.631], [3.807, 7.293, 23.588], [4.976, 9.135, 17.333], [2.033, 2.334, 18.952], [1.598, 7.278, 12.649], [6.613, 3.785, 23.651], [3.77, 9.054, 21.632], [1.083, 0.46, 18.314], [2.824, 4.072, 16.761], [3.805, 3.791, 23.598], [5.183, 7.288, 22.122], [7.765, 5.536, 23.22], [8.426, 8.891, 17.589], [1.368, 7.292, 23.641], [9.021, 2.04, 21.639], [5.177, 0.29, 22.121], [6.788, 7.626, 17.135], [4.959, 7.181, 20.137], [3.056, 2.646, 13.989], [10.427, 0.292, 22.124], [10.291, 1.93, 17.746], [3.725, 5.736, 19.578], [4.476, 8.986, 19.339], [6.618, 7.287, 23.647], [1.012, 7.186, 18.255], [4.28, 0.44, 16.699], [7.765, 9.041, 23.218], [3.884, 1.898, 19.524], [0.374, 8.736, 14.886], [6.619, 8.486, 19.101], [2.515, 5.54, 23.218], [6.292, 9.039, 21.832], [2.514, 2.041, 23.226], [9.052, 3.791, 23.595], [4.896, 1.99, 17.78], [1.361, 0.29, 23.65], [0.598, 3.365, 15.816], [3.642, 5.468, 14.19], [3.067, 0.012, 18.638], [7.463, 6.005, 18.126], [9.052, 0.289, 23.596], [9.967, 7.32, 19.798], [4.714, 3.81, 19.871], [8.978, 5.435, 19.426], [6.61, 0.29, 23.647], [0.154, 6.087, 14.641], [3.803, 0.292, 23.594], [1.364, 3.794, 23.653], [10.43, 7.292, 22.119], [8.815, 2.19, 19.302], [3.598, 5.79, 16.182], [10.429, 3.789, 22.127], [7.75, 0.555, 19.594], [9.02, 5.542, 21.635], [9.057, 7.294, 23.588], [3.772, 5.537, 21.635], [2.514, 9.044, 23.216], [3.77, 2.045, 21.64], [5.177, 3.786, 22.126], [7.837, 2.636, 17.522], [6.294, 5.535, 21.836], [1.091, 3.829, 17.846], [10.235, 5.483, 17.822], [1.889, 5.36, 18.997], [8.56, 7.367, 15.729], [4.993, 7.707, 14.211], [1.913, 6.818, 16.464], [2.757, 7.72, 19.079], [4.101, 3.975, 13.26], [8.453, 4.692, 15.212], [10.38, 0.247, 19.892], [6.867, 0.11, 14.393], [7.655, 3.855, 19.75], [6.259, 3.976, 18.124], [1.705, 2.162, 15.059], [4.875, 7.706, 12.376], [5.563, 6.623, 15.69], [3.368, 8.072, 14.79], [0.451, 9.153, 17.514], [8.29, 4.34, 12.259], [2.328, 0.948, 16.309], [6.3, 8.904, 14.824], [1.437, 7.374, 14.485], [4.745, 5.68, 17.868], [8.995, 2.63, 15.719], [7.718, 2.17, 14.04], [9.479, 9.062, 16.04]]}, "notes_on_the_results": {"known_limit": "Where our DFT code holds a lanthanide's 4f shell in the core, it uses pslibrary's PAW files with an added f projector. That projector was set by agreement with VASP, so a repeat in VASP isn't wholly independent. "}, "run_times": ["melt and quench of 2 cells with the learned potential PET-MAD, 64 runs (167 atoms): 1,998 to 6,622 s each on 4 vCPUs (AMD EPYC, Intel Xeon).", "r²SCAN relaxation in our DFT code, 128 runs (167 atoms): 124 to 1,223 s each on 16 vCPUs (AMD EPYC, Intel Xeon).", "HSE06 single point in our DFT code, 4 runs (167 atoms): 518 to 1,206 s each on 16 vCPUs (AMD EPYC, Intel Xeon)."]}